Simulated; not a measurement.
{"formula": "VRh3Zn2", "space_group": "P4/mmm", "property": "altermagnetism and spin splitting", "method": {"name": "r²SCAN", "program": "dft", "known_error": "Its classing of a given order agreed with a second analysis for all 137 antiferromagnets in our tests, so it is as sure as the calculated order and structure."}, "notes": ["In the calculated order, spins are opposed in half of the V–V pairs at 3.02 Å and in all at 4.27 Å. The real crystal's pattern can be another.", "The remaining notes are on the crystal's structure and ground state.", "r²SCAN can give a metal moments that are too large, or that the real one lacks, and can choose the wrong order."], "caution": "The crystal's structure or ground state is in some doubt; see the notes after the results.", "values": {"is_altermagnet": false, "largest_spin_moment_within_a_sphere_μB": 0.65}, "structure": {"cell": {"a": 3.016, "c": 8.851}, "sites": [["V", "1a", 0, 0, 0], ["Rh", "1d", 0.5, 0.5, 0.5], ["Rh", "2h", 0.5, 0.5, 0.162], ["Zn", "2g", 0, 0, 0.3375]], "relaxed_in": "r²SCAN", "starting_structure": "a calculated one from the Alexandria database"}, "ground_state": {"method": "r²SCAN", "program": "dft", "energy_above_hull_meV_per_atom": 38, "magnetic_order": "antiferromagnetic", "kind_of_order_is_decided_in_this_method": false}, "notes_on_the_results": {"notes": ["It isn't an altermagnet, since a translation takes one spin's atoms to the other's, which makes the two spins' bands the same at every k-point. None of the orders that were searched is one.", "The remaining notes are on the crystal's structure and ground state.", "The crystal lies 38 meV per atom above another structure of this formula, one built by analogy with a form of Rh₃Zn₂Si, in space group Cmmm.", "The magnetic order is undecided, since the lowest states are too close to rank with confidence.", "In its magnetic order, a distortion strains the crystal by up to 2.8%, which is averaged out in the structure that is given."]}}